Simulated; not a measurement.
{"film": "amorphous InGaZnO₄ of low density (5.53 g/cm³)", "defect": "an oxygen vacancy", "method": "Plane-wave PAW DFT in VASP 6.6.1, with the potentials In_d, Ga_d_GW, Zn, O and H, at 450 eV, in a periodic amorphous cell of about 72 metal atoms, made self-consistent at the one k-point (¼, ¼, ¼). Each run begins with a rough one in PBEsol, which in a charged cell gives a BRMIX warning, as it starts from neutral atoms. Every run is a single point at a structure that r²SCAN relaxed in our DFT code, in a cell that a learned potential had quenched. A defect's structure is a minimum from a search about one site. It needn't be the lowest there, nor its charge the stable one. The cell has one defect for about 100 O, and a uniform background cancels any charge. Its O are matched to the perfect film's by the least movement, which also names any vacant site, and a distance from the defect is from the nearest of that site and its H. r²SCAN and LAK are meta-GGAs, and HSE06 is a screened hybrid. A quadrupole coupling, as NMR sees it, is C_Q = eQV_zz/h, where V_zz is the largest principal value in size of the electric field gradient at the nucleus, with the atoms at rest and no spin. η is that tensor's asymmetry, from 0 to 1, and near 1 the sign of C_Q means little. Q is 2.85783 for ²H, −25.58 for ¹⁷O, 772 for ¹¹⁵In, 107 for ⁷¹Ga and 122 for ⁶⁷Zn, in mb (Pyykkö, Mol. Phys. 116, 1328, 2018), the last good to 8%. The cores are frozen, so their polarisation is left out. The atoms described are any H, any hydroxyl's O, the nearest metal to any H on metal and, where electrons are trapped, the nearby metal or pair of metals whose spheres gain most s electrons in r²SCAN. Beside an H, those must also match the metals that hold the electrons in our DFT code. If that leaves no O or no metal, the most changed one is added, which is that within 4 Å whose 1s level the defect moves most, up or down. In, Ga and Zn count as bonded to O within 2.65, 2.35 and 2.5 Å, and to H within 2.45, 2.2 and 2.25, and H to O within 1.3.", "film's_making": "The film is modelled by 8 cubic, periodic and stoichiometric cells of 168 atoms, with no surface and no hydrogen of their own. A learned potential cooled each from a melt, at 10 K/ps from 1,900 to 700 K, in a swollen box that it then released, which left it less dense, with wider voids. r²SCAN relaxed the cells to zero pressure, though a cube keeps a shear stress of about 1 GPa, and aged them: it put a vacancy (neutral, and +2) or a proton at each O, or a hydride beside each metal atom, relaxed, undid that and relaxed again, and kept any form that was over 0.04 eV lower with no O–O or metal–metal bond. A wider search can still find lower ones. A sputtered or ALD film isn't made so, and its structure may differ.", "known_errors": "Against PySCF's r²SCAN with all electrons in 11 small molecules, the gradients at In, Ga and Zn were on average 10 to 12% too small with the usual potentials, and 2 to 4% with semicore ones, which free the next s and p shells. With either they were about 4% too small at O, and 3% too large at H. In four cells of amorphous InGaZnO₄, semicore potentials raised In's by 10%, Ga's by 9% and Zn's by 4%. No value here is corrected for that. In five defects' cells with the usual potentials, a cutoff of 600 eV or four k-points moved an element's in r²SCAN by under 1% on average. No larger cell was tried, and no second code has repeated a film.", "lab_check": "Against seven measured couplings of Zn, Ga and O in crystalline oxides and hydroxides, r²SCAN's median miss was 20%, which misses our bar of 15%, LAK's 20% and HSE06's 18%. r²SCAN's were 20 to 26% too small at three Ga, 43% at the one Zn, and up to 17% too large at three O. With semicore potentials, which we tried afterwards, its median miss was 18%. We found none at In or H, or in a film.", "series": "Quadrupole couplings: oxygen vacancies in amorphous InGaZnO₄ of low density (5.53 g/cm³)", "cell": {"name": "cell 7, site 136", "atoms_with_no_defect": "In24 Ga24 Zn24 O96", "side_Å": 13.14, "film's_density_g/cm³": 5.53}, "charge": "+2", "metals_about_the_vacant_site_in_the_perfect_film": "InGaZn", "atoms_within_4_Å_of_the_defect_or_described_below,_by_their_numbers_in_this_cell,_xyz_in_Å": "the vacant site: 0.00 0.00 0.00; O 130: -0.45 -1.56 -0.01; Zn 57: 0.26 1.23 2.01; In 4: -2.16 -0.77 -0.93; O 156: 0.19 2.46 -0.58; Ga 31: 1.45 1.59 -1.69; O 109: 0.73 0.28 -2.76; O 154: -1.12 0.22 2.69; Zn 62: -1.17 -1.78 2.10; O 99: -2.84 1.21 -0.32; O 162: 2.11 0.43 2.23; In 16: 0.89 -2.97 -0.60; O 152: 2.95 1.04 -0.90; O 83: -2.86 -1.40 1.11; Zn 67: -1.79 2.83 -0.79; Zn 54: 3.44 0.21 0.78; O 102: 1.12 2.93 2.13; O 108: 0.58 -2.28 2.98; In 6: -3.21 0.53 2.01; O 128: 2.02 -2.44 -2.21; Ga 32: 1.09 3.75 0.41", "nuclei": [{"nucleus": "¹⁷O of atom 156", "is": "the most changed O within 4 Å", "neighbours_(and_how_many_O_each_metal_has)": "Ga at 1.85 Å (4 O), Ga at 1.89 Å (4 O), Zn at 2.03 Å (4 O)", "from_the_defect_Å": 2.53, "in_the_perfect_film": "Ga at 1.82 Å (4 O), Ga at 1.89 Å (4 O), Zn at 1.97 Å (4 O)", "moved_from_there_Å": 0.36, "in_the_perfect_film_in_r²SCAN": {"C_Q_MHz": 5.88, "η": 0.01}, "C_Q_MHz": {"r²SCAN": 4.74, "LAK": 4.37, "HSE06": 4.94}, "η": {"r²SCAN": 0.18, "LAK": 0.18, "HSE06": 0.18}}, {"nucleus": "⁶⁷Zn of atom 57", "is": "the most changed metal within 4 Å", "neighbours": "O at 1.84, 1.90 and 2.02 Å; nearest metal Zn at 2.88 Å", "from_the_defect_Å": 2.37, "in_the_perfect_film": "O at 1.93, 1.96, 2.00 and 2.07 Å; nearest metal Zn at 3.00 Å", "moved_from_there_Å": 0.43, "in_the_perfect_film_in_r²SCAN": {"C_Q_MHz": 20.2, "η": 0.5}, "C_Q_MHz": {"r²SCAN": 43.4, "LAK": 43.9, "HSE06": 44.2}, "η": {"r²SCAN": 0.91, "LAK": 0.89, "HSE06": 0.97}}], "other_atoms_within_4_Å": {"columns": "the atom (and its neighbours), its distance from the defect in Å, C_Q in MHz in the perfect film in r²SCAN, the same here in r²SCAN, LAK and HSE06, and η here in r²SCAN", "rows": ["O 130 (In2Zn, was In3) 1.62 3.36 -5.49 -5.15 -5.84 0.81", "In 4 (5 O) 2.48 289 -295 -291 -317 0.46", "Ga 31 (4 O) 2.73 14.0 19.9 19.8 20.6 0.78", "O 109 (Ga3) 2.87 4.34 -4.03 -3.78 -4.18 0.77", "O 154 (InZn3) 2.92 1.62 2.94 2.87 2.93 0.66", "Zn 62 (5 O, was 4 O) 2.99 -26.4 -20.7 -21.2 -21.4 0.84", "O 99 (In2GaZn) 3.10 -2.72 -2.89 -2.85 -2.95 0.73", "O 162 (GaZn3) 3.10 -2.93 -2.41 -2.26 -2.52 0.11", "In 16 (4 O) 3.16 319 278 273 300 0.28", "O 152 (InGaZn) 3.26 5.39 5.63 5.22 5.82 0.66", "O 83 (In3Zn) 3.37 1.54 -1.81 -1.66 -1.93 0.53", "Zn 67 (4 O) 3.44 9.5 8.4 8.6 8.5 0.85", "Zn 54 (4 O) 3.53 31.7 28.7 29.3 29.1 0.59", "O 102 (GaZn3) 3.79 2.21 2.01 1.91 2.10 0.12", "O 108 (Ga2Zn) 3.79 5.07 5.44 5.12 5.63 0.56", "In 6 (6 O) 3.82 -227 -179 -177 -190 0.43", "O 128 (InGaZn) 3.86 -4.69 4.81 4.47 5.01 0.72", "Ga 32 (4 O) 3.93 19.5 18.0 18.0 18.7 0.70"]}, "run_times": ["r²SCAN ground state, with core levels and field gradients, in VASP, 2 runs (167 to 168 atoms): 681 to 864 s each on 16 vCPUs (AMD EPYC, Intel Xeon).", "LAK ground state, with core levels and field gradients, in VASP (167 atoms): 988 s on 16 vCPUs (AMD EPYC).", "HSE06 ground state, with core levels and field gradients, in VASP (167 atoms): 3,129 s on 16 vCPUs (AMD EPYC)."]}